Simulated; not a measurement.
{"formula": "KMnH2Cl8", "space_group": "P-1", "property": "band gap", "method": {"name": "HSE06, without phonons or spin–orbit coupling", "program": "dft", "known_error": "In our tests on 44 magnetic insulators of 3d metals, HSE06 missed the measured gap, mostly an edge of absorption, by 0.7 eV on average, and was usually too wide."}, "notes": ["Those differ slightly, which adds to the error of any difference between the runs, and can by itself fail a check.", "The least direct gap is taken within one spin.", "HSE06's band edges were sought on its k-mesh, at points where the ground state's bands lie at or near their edges, and where its own levels pointed to a narrower gap. So a place that symmetry doesn't fix is usually taken from those bands, and is only rough.", "HSE06 can hold up moments and open a false gap in a compound that is really a metal, as many with one d electron or a mixed valence are.", "Coordinates of k are in the reciprocal axes of the conventional cell.", "The remaining notes are on the crystal's structure and ground state.", "r²SCAN+U+rVV10 can choose the wrong magnetic order, or give one to a crystal that really has none."], "caution": "The crystal's structure or ground state is in some doubt; see the notes after the results.", "values": {"band_gap_eV": 1.29, "gap_type": "indirect", "valence_top_at": "zone-boundary point k = (0.5, 0, 0)", "conduction_bottom_at": "near k = (0.21, 0.4, 0.32)", "least_direct_gap_eV": 1.34, "least_direct_gap_at": "near k = (0.2, 0.39, 0.44)", "sizes_of_the_largest_moments_within_atomic_spheres_μB": {"Mn": 3.12, "Cl": 0.41}}, "structure": {"cell": {"a": 5.801, "b": 6.115, "c": 8.517, "alpha": 76.85, "beta": 82.5, "gamma": 86.43}, "sites": [["K", "1a", 0, 0, 0], ["Mn", "1b", 0, 0, 0.5], ["H", "2i", 0.4348, 0.7265, 0.261], ["Cl", "2i", 0.0803, 0.2575, 0.6366], ["Cl", "2i", 0.1424, 0.2305, 0.2631], ["Cl", "2i", 0.3599, 0.8251, 0.5296], ["Cl", "2i", 0.4916, 0.709, 0.1121]], "relaxed_in": "r²SCAN+U+rVV10 (U = 1.7 eV on Mn)", "starting_structure": "a calculated one from the Alexandria database"}, "ground_state": {"method": "r²SCAN+U+rVV10", "program": "dft", "energy_above_hull_meV_per_atom": 97, "band_gap_eV": 0.45, "magnetic_order": "ferrimagnetic", "kind_of_order_is_decided_in_this_method": false}, "notes_on_the_results": {"notes": ["Both edges belong to the majority spin.", "The remaining notes are on the crystal's structure and ground state.", "The magnetic order is undecided, since the lowest states are too close to rank with confidence."]}, "run_times": {"this_property": ["HSE06 single point with band energies (12 atoms, 32 k-points, bands at 7 k-points, spin-polarised): 1.8 min on 16 vCPUs (Intel Xeon).", "PBEsol+U single point (12 atoms, 12 k-points, spin-polarised): 10 s on 4 vCPUs (Intel Xeon).", "PBEsol+U single point, 5 runs (12 atoms, 12 k-points, spin-polarised): 4 to 5 s each on 16 vCPUs (Intel Xeon), summing to 21 s.", "PBEsol+U search for the lowest filling of the orbitals (12 atoms, 12 k-points, spin-polarised, light settings): 7 s on 4 vCPUs (Intel Xeon).", "HSE06 single point with band energies (12 atoms, 32 k-points, bands at 7 k-points, spin-polarised): 12 min on 16 vCPUs (Intel Xeon).", "Together these used 3.7 vCPU-hours."]}}